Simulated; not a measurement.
{"formula": "Ca3(BO3)P", "space_group": "P6_3/mmc", "property": "orbital make-up of the electronic states", "method": {"name": "r²SCAN, with Löwdin's projections of the states", "program": "our DFT code", "known_error": "In our tests on 61 crystals, our DFT code and VASP agreed within 0.05 eV on a centre and 1 point on a share nine times in ten, but another choice of orbitals often changes a share by 10 to 60% of itself, and typically moves a centre by 0.1 eV, or by 0.3 for an early metal's d and 0.7 for a metal's p."}, "notes": ["Our DFT code projects the states on free atoms' orbitals, made orthogonal by Löwdin's method, and our own script averages over energy, so counts and shares are approximate.", "A shell's centre is the mean energy of the middle 80% of its filled states, over all its element's atoms, and its marks are the means around their 10% and 90% points. Its count includes its share of the bonds, so a formally empty shell has one too.", "What a shell has below the lowest energy that is counted, as in the 2s bands of N, O and F, is left out, so its count can be short.", "Energies are from the valence-band top, and states are counted down to −12 eV. A shell may have gaps between its marks, so its centre is a mean and needn't be a level. Weight in a distant band can pull a mark far out, and the centre too.", "The shares of the highest filled and the lowest empty state are means over any states that are degenerate with them. Those within 0.3 eV can differ, since a flatter band nearby can outweigh that state.", "The rest of the states lies in shells that aren't named, such as most elements' outer s, or in no orbital, as between the atoms. Most metals' empty p shells aren't projected on, so their neighbours' counts and shares take in part of that weight.", "The empty d shell of Ca is projected on for the shares, and not for the counts.", "The d shell of Ca is wide enough to take in part of the neighbours' states, so its weight in the filled states can be too high.", "The remaining notes are on the crystal's structure and ground state.", "The gap in r²SCAN is typically 20 to 30% too narrow, by our tests."], "structure": {"cell": {"a": 5.052, "c": 11.87}, "sites": [["Ca", "2b", 0, 0, 0.25], ["Ca", "4f", "1/3", "2/3", 0.6029], ["B", "2c", "1/3", "2/3", 0.25], ["P", "2a", 0, 0, 0], ["O", "6h", 0.4895, 0.979, 0.25]], "relaxed_in": "r²SCAN", "starting_structure": "a calculated one, made by putting other elements into a structure from the Materials Project or the Crystallography Open Database and relaxing it with the learned potential PET-OMat"}, "values": {"filled_shells": {"B 2p": {"electrons_per_atom": 1.0, "centre_eV": -5.72, "lower_mark_eV": -6.5, "upper_mark_eV": -5.5}, "P 3p": {"electrons_per_atom": 5.0, "centre_eV": -0.48, "lower_mark_eV": -1.0, "upper_mark_eV": -0.1}, "O 2p": {"electrons_per_atom": 5.2, "centre_eV": -4.17, "lower_mark_eV": -6.8, "upper_mark_eV": -2.4}}, "shares_within_0.3_eV_of_the_valence_band_top_percent": {"P 3p": 78, "Ca 3d": 16, "O 2p": 3, "the rest": 4}, "shares_within_0.3_eV_of_the_conduction_band_bottom_percent": {"Ca 3d": 70, "O 2p": 3, "B 2p": 2, "P 3p": 1, "the rest": 23}, "shares_of_the_highest_filled_state_percent": {"P 3p": 86, "Ca 3d": 9, "O 2p": 2, "the rest": 3}, "shares_of_the_lowest_empty_state_percent": {"Ca 3d": 66, "O 2p": 3, "the rest": 31}}, "ground_state": {"method": "r²SCAN", "program": "our DFT code", "energy_above_hull_meV_per_atom": 0, "magnetic_order": "none"}, "run_times": {"this_property": ["Our DFT code, r²SCAN single point with density of states, 2 runs (16 atoms, 108 k-points, 845-point k-mesh for the density of states): 11 to 12 s each on 16 vCPUs (AMD EPYC).", "Of these, the runs added for the analysis of the shells (methods run: r²SCAN) used 3.2 vCPU-minutes.", "Of these, the runs added for the analysis of the band edges (methods run: r²SCAN) used 2.9 vCPU-minutes.", "A calculation may also rest on runs that weren't added for it."]}}